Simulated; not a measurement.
{"formula": "ZrTi4Rh5", "space_group": "P4/mmm", "property": "electric field gradients and quadrupole couplings", "method": {"name": "r²SCAN", "program": "dft", "known_error": "In our tests on 74 crystals, 83 quadrupole couplings of various elements lay typically 10% from the measured ones, and within 25% four times in five, though small ones can be far off."}, "notes": ["The gradients are for atoms at rest. Vzz is the tensor's principal value of largest size. A coupling is the size of eQVzz/h, for the isotope's tabulated quadrupole moment Q (Stone, IAEA, INDC(NDS)-0833, 2021). A site's number counts its element's sites in the structure's order."], "caution": "Some of these results are doubtful; see the notes after them.", "values": {"sites": {"Zr": {"Vzz_1e21_V_per_m2": -7.12, "asymmetry": 0.0, "isotope": "91Zr", "quadrupole_coupling_size_MHz": 30.3, "highest_NQR_line_MHz": 9.09}, "Ti1": {"Vzz_1e21_V_per_m2": 0.69, "asymmetry": 0.0, "Vzz_axis": "along c", "isotope": "49Ti", "quadrupole_coupling_size_MHz": 4.14, "highest_NQR_line_MHz": 0.887}, "Ti2": {"Vzz_1e21_V_per_m2": 0.5, "asymmetry": 0.0, "Vzz_axis": "along c", "isotope": "49Ti", "quadrupole_coupling_size_MHz": 3.01, "highest_NQR_line_MHz": 0.644}, "Rh1": {"Vzz_1e21_V_per_m2": -0.68, "asymmetry": 0.0}, "Rh2": {"Vzz_1e21_V_per_m2": -5.27, "asymmetry": 0.0}, "Rh3": {"Vzz_1e21_V_per_m2": -1.52, "asymmetry": 0.0}}}, "structure": {"cell": {"a": 3.069, "c": 16.267}, "sites": [["Zr", "1a", 0, 0, 0], ["Ti", "2g", 0, 0, 0.2112], ["Ti", "2g", 0, 0, 0.405], ["Rh", "1d", 0.5, 0.5, 0.5], ["Rh", "2h", 0.5, 0.5, 0.1247], ["Rh", "2h", 0.5, 0.5, 0.3105]], "relaxed_in": "r²SCAN", "starting_structure": "a calculated one from the Alexandria database"}, "ground_state": {"method": "r²SCAN", "program": "dft", "energy_above_hull_meV_per_atom": 35, "magnetic_order": "none"}, "notes_on_the_results": {"notes": ["At Zr, Rh1, Rh2 and Rh3, a coarser mesh of k-points may change the gradient by up to a quarter, or by 0.04 × 10²¹ V/m² where it is small."]}, "run_times": {"this_property": ["r²SCAN single point with electric field gradients, 2 runs (10 atoms): 15 s (1,350 k-points) and 22 s (2,646 k-points) on 16 vCPUs (AMD EPYC)."]}}